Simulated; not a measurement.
{"property": "hyperfine couplings of a paramagnetic defect, as ESR and ENDOR would see them", "host": "rutile SnO₂", "formula": "SnO2", "defect": "Ga on a site of Sn next to In on a site of Sn", "symbol": "Ga_Sn–In_Sn", "charge": -1, "spin_S": "1/2", "method": "Every coupling is calculated by DFT, and not measured, in the plane-wave PAW program VASP 6.6.1 (a patched build), with the tensors as in Szász, Hornos, Marsman and Gali (Phys. Rev. B 88, 075202). Each is under its method's name: the screened hybrid HSE06; DD-PBE0, an unscreened hybrid with a share of 1/ε∞ = 0.243 of exact exchange (with ε∞ from r²SCAN in our DFT code); the meta-GGA r²SCAN; or the GGA PBEsol. With less exact exchange a trapped carrier tends to spread further. The cell has 120 sites, on r²SCAN's lattice from our DFT code, with the Γ point alone, a cutoff of 405 eV and the PAW files Ga_d_GW, In_d, O and Sn_d_GW. The starting structure and the spin came from an earlier search over sites, shapes and spins, in r²SCAN and HSE06 in our DFT code. HSE06 relaxed it at that spin, aiming at forces under 0.05 eV/Å. Each method was then made self-consistent at that one structure and spin, from HSE06's orbitals. The contact term includes VASP's perturbative term for the core's polarisation at O, which VASP finds with a GGA's potential in every method. It leaves out the frozen core's polarisation at Ga, In and Sn. The calculation is scalar-relativistic, with no spin–orbit coupling, and so has no g shift and no orbital term. It has no vibrations either. Nuclear spins, moments and abundances are from EasySpin's table, after Stone (IAEA INDC(NDS)-0658 and 0650).", "lab_check": "For nuclei other than transition-metal guests' own, the method passed its check against 73 measured couplings of 45 centres: HSE06's median error in a coupling's size was 7%, with 65 within 30%. DD-PBE0's was 7%, r²SCAN's 10% and PBEsol's 19%. HSE06's median error in 16 measured quadrupole couplings' sizes was 8%, and 58 of 71 centres had the point group of their source's model. Signs weren't checked, and many of the measured values were read from abstracts or from others' tables. Another 8 measured centres have no finished calculation.", "known_error": "In tests in HSE06 on a few centres, the largest coupling of the atom with the most spin changed by up to 7% in a cell twice as large (5 centres, in SiC, AlN, Si₃N₄ and HfO₂), by up to 3% with a higher cutoff and finer grids (9 centres), and by under 1% when relaxed further (10). In the first two of those tests, weaker couplings changed by up to 11% and 6%. All of those were at the Γ point. For five more centres in smaller cells of InGaZnO₄, In₂O₃ and ZnO, three of them at a mean-value point, the higher cutoff and finer grids changed none by over 4%. In narrower gaps the spin reaches further, and the errors are larger: for Se⁺ in Si, in PBEsol, 512 sites on a mesh changed the nearest Si's coupling by about 20%, and a weaker one by over a factor of two. Each PAW file was tested on a few small radicals or free ions, against all-electron X2C in PySCF in the same functional, with the coupling's operator by our own code. Each isotope below has VASP's error in a for the worst test with s-like spin, and for the worst with pure p or d spin, whose a comes from polarisation alone, where there was such a test. Those errors are percentages of the all-electron HSE06 value, and a positive one lies on the side away from zero. With p or d spin, much of r²SCAN's and PBEsol's difference from HSE06 in a is this error in the core's treatment, so b and the atoms' spins compare the functionals more fairly. The field gradients weren't tested in that way. Quadrupole couplings of B, Zn, Ga, Ge and In may be somewhat off. Searching 61 defects again, with three times the random moves, found a lower state at 7 of their 183 stable charges (4%).", "definitions": "Couplings are for H = S·A·I, with the state's whole spin S, and include the sign of the isotope's magnetic moment. The isotropic part a is the contact term. The axial part b is half of the dipolar principal value of largest size, so an axial tensor has a + 2b along its axis and a − b across it. At g = 2, 28.0 MHz splits a line by 1 mT. Vzz is the electric field gradient's principal value of largest size, and η is |Vxx − Vyy|/|Vzz|. In the methods other than HSE06, b and Vzz are from the principal values whose axes lie nearest to HSE06's. An atom's spin is the net spin, in electrons, of all the space that is nearer to it than to any other atom, so a vacancy's is shared among its neighbours. The parts by angular momentum are those within its PAW sphere, which misses much of a diffuse orbital and can take in some of a neighbour's. Places are in Å from the defect's middle. They and the axes are in the Cartesian frame of the primitive cell below. A small v is a vacancy.", "structure_in_HSE06": {"in_words": "One Ga lies on a 6-fold site of Sn, with 6 O at 1.91 to 2.13 Å. One In lies on a 6-fold site of Sn, with 6 O at 2.11 to 2.28 Å. Those two atoms are 3.96 Å apart.", "atoms_as_element_x_y_z_spin": ["Ga -1.28 -1.27 -0.82 -0.01", "In 1.28 1.27 0.82 0.00", "O -2.64 -2.61 -0.82 0.00", "O -0.25 -2.05 0.71 0.01", "O -2.05 -0.24 0.71 0.01", "O -2.07 -0.25 -2.36 0.02", "O -0.26 -2.07 -2.36 0.02", "O 2.19 2.19 2.48 0.00", "O 2.72 -0.28 0.77 0.01", "O -0.28 2.72 0.76 0.01", "O 0.23 0.23 -0.92 0.92", "O 2.16 2.16 -0.90 0.00", "O 0.30 0.29 2.44 0.00"]}, "spin_on_all_atoms_by_element": {"HSE06": {"Ga": -0.01, "In": 0.0, "O": 1.02, "Sn": -0.01}, "DD-PBE0": {"Ga": -0.01, "In": 0.0, "O": 1.02, "Sn": -0.01}, "r²SCAN": {"Ga": -0.01, "In": -0.01, "O": 1.03, "Sn": -0.01}, "PBEsol": {"Ga": -0.01, "In": 0.0, "O": 1.03, "Sn": -0.02}}, "isotopes": {"¹¹⁵In": {"I": "9/2", "γ/2π_MHz/T": 9.386, "Q_barn": 0.77, "natural_abundance_percent": 95.71, "tests_on_radicals": {"with s-like spin": {"all_electron_a_in_HSE06_MHz": 3007, "VASP's_error_percent": {"HSE06": -3, "r²SCAN": 0, "PBEsol": 1}}, "with pure p spin": {"all_electron_a_in_HSE06_MHz": -489, "VASP's_error_percent": {"HSE06": -3, "r²SCAN": 2, "PBEsol": -2}}, "VASP's_error_in_b_in_HSE06_percent": 0}}, "⁶⁹Ga": {"I": "3/2", "γ/2π_MHz/T": 10.248, "Q_barn": 0.171, "natural_abundance_percent": 60.108, "tests_on_radicals": {"with s-like spin": {"all_electron_a_in_HSE06_MHz": 1783, "VASP's_error_percent": {"HSE06": -1, "r²SCAN": -3, "PBEsol": 0}}, "with pure p spin": {"all_electron_a_in_HSE06_MHz": -310, "VASP's_error_percent": {"HSE06": 22, "r²SCAN": 31, "PBEsol": 5}}, "VASP's_error_in_b_in_HSE06_percent": -2}}, "¹⁷O": {"I": "5/2", "γ/2π_MHz/T": -5.774, "Q_barn": -0.0256, "natural_abundance_percent": 0.038, "tests_on_radicals": {"with s-like spin": {"all_electron_a_in_HSE06_MHz": -275, "VASP's_error_percent": {"HSE06": 3, "r²SCAN": 15, "PBEsol": 6}}, "with pure p spin": {"all_electron_a_in_HSE06_MHz": -58.8, "VASP's_error_percent": {"HSE06": 5, "r²SCAN": 69, "PBEsol": 19}}, "VASP's_error_in_b_in_HSE06_percent": 2}}, "¹¹⁹Sn": {"I": "1/2", "γ/2π_MHz/T": -15.966, "natural_abundance_percent": 8.59, "tests_on_radicals": {"with s-like spin": {"all_electron_a_in_HSE06_MHz": -4108, "VASP's_error_percent": {"HSE06": -2, "r²SCAN": -3, "PBEsol": 4}}, "with pure p spin": {"all_electron_a_in_HSE06_MHz": -1134, "VASP's_error_percent": {"HSE06": -9, "r²SCAN": -22, "PBEsol": 8}}, "VASP's_error_in_b_in_HSE06_percent": 0}}}, "about_the_shells": "No symmetry was imposed on the runs. The approximate point group has those of the crystal's operations that keep the nearby atoms within 0.07 Å (0.2 Å in a flexible network, if its bonds match), and the main spins and their couplings within 15%, in HSE06 or on a mesh if one was run. Spins and tensors are averaged over it, since the supercell and its k-point often have less symmetry than the defect. Where they split like nuclei by more than that, the group found is too low. A shell is the nuclei of one element that lie about as far from the defect's middle and whose principal values match within about 5% of the largest, by symmetry or by chance. Its values are their mean, and its place, neighbours and axis are those of one of them. Only the defect's own atoms, those with the most spin and the most strongly coupled are given, and none that lies nearly as close to the defect's image in the next cell. The values are for one frozen structure, whose spin can be gathered on fewer atoms than ESR finds. A real centre that hops or tunnels between like distortions shows their average, and one on another of the host's sites may differ.", "approximate_point_group": "Cs", "shells": [{"nucleus": "¹¹⁵In", "count": 1, "role": "the defect's own", "place_Å": "1.28 1.27 0.82", "from_the_nearest_atom_with_the_most_spin_Å": 2.28, "neighbours": "6 O at 2.11 to 2.28 Å", "spin_on_each_atom": {"HSE06": -0.004, "DD-PBE0": -0.004, "r²SCAN": -0.005, "PBEsol": -0.004}, "spin_in_its_sphere_in_HSE06": {"s": -0.002, "p": -0.004, "d": -0.001}, "isotropic_a_MHz": {"HSE06": -54.5, "DD-PBE0": -53.6, "r²SCAN": -58.7, "PBEsol": -68.1}, "axial_b_MHz": {"HSE06": -2.04, "DD-PBE0": -2.02, "r²SCAN": -2.14, "PBEsol": -1.61}, "principal_values_in_HSE06_MHz": [-58.6, -52.8, -52.1], "axis_of_b_in_HSE06": "0.53 0.53 0.66", "quadrupole_coupling_eQVzz/h_MHz": {"HSE06": 157, "DD-PBE0": 157, "r²SCAN": 142, "PBEsol": 131}, "η_in_HSE06": 0.29}, {"nucleus": "⁶⁹Ga", "count": 1, "role": "the defect's own", "place_Å": "-1.28 -1.27 -0.82", "from_the_nearest_atom_with_the_most_spin_Å": 2.13, "neighbours": "6 O at 1.91 to 2.13 Å", "spin_on_each_atom": {"HSE06": -0.007, "DD-PBE0": -0.007, "r²SCAN": -0.008, "PBEsol": -0.006}, "spin_in_its_sphere_in_HSE06": {"s": -0.002, "p": -0.005, "d": -0.001}, "isotropic_a_MHz": {"HSE06": -35.8, "DD-PBE0": -35.5, "r²SCAN": -39.9, "PBEsol": -43.8}, "axial_b_MHz": {"HSE06": 0.23, "DD-PBE0": 0.23, "r²SCAN": 0.45, "PBEsol": 0.32}, "principal_values_in_HSE06_MHz": [-36.2, -35.9, -35.3], "axis_of_b_in_HSE06": "0.07 0.07 0.99", "quadrupole_coupling_eQVzz/h_MHz": {"HSE06": -8.93, "DD-PBE0": -8.92, "r²SCAN": -7.68, "PBEsol": -6.49}, "η_in_HSE06": 0.58}, {"nucleus": "¹⁷O", "count": 1, "role": "the one with the most spin in HSE06", "place_Å": "0.23 0.23 -0.92", "neighbours": "1 Ga at 2.13 Å, 1 Sn at 2.16 Å and 1 In at 2.28 Å", "spin_on_each_atom": {"HSE06": 0.917, "DD-PBE0": 0.915, "r²SCAN": 0.798, "PBEsol": 0.553}, "spin_in_its_sphere_in_HSE06": {"s": 0.013, "p": 0.724}, "isotropic_a_MHz": {"HSE06": -51.0, "DD-PBE0": -50.8, "r²SCAN": -95.0, "PBEsol": -20.4}, "core's_part_of_a_in_HSE06_MHz": 115, "axial_b_MHz": {"HSE06": -133, "DD-PBE0": -133, "r²SCAN": -118, "PBEsol": -78.9}, "principal_values_in_HSE06_MHz": [-317, 82.9, 81.3], "axis_of_b_in_HSE06": "-0.71 0.71 0.00", "quadrupole_coupling_eQVzz/h_MHz": {"HSE06": -13.8, "DD-PBE0": -13.8, "r²SCAN": -11.4, "PBEsol": -5.25}, "η_in_HSE06": 0.25}, {"nucleus": "¹¹⁹Sn", "count": 1, "place_Å": "1.28 1.28 -2.48", "from_the_nearest_atom_with_the_most_spin_Å": 2.16, "neighbours": "6 O at 2.01 to 2.16 Å", "spin_on_each_atom": {"HSE06": -0.006, "DD-PBE0": -0.006, "r²SCAN": -0.007, "PBEsol": -0.006}, "spin_in_its_sphere_in_HSE06": {"s": -0.004, "p": -0.007, "d": -0.002, "f": 0.001}, "isotropic_a_MHz": {"HSE06": 141, "DD-PBE0": 140, "r²SCAN": 148, "PBEsol": 171}, "axial_b_MHz": {"HSE06": 6.89, "DD-PBE0": 6.81, "r²SCAN": 6.6, "PBEsol": 4.79}, "principal_values_in_HSE06_MHz": [154, 136, 131], "axis_of_b_in_HSE06": "-0.55 -0.55 0.63"}, {"nucleus": "¹¹⁹Sn", "count": 1, "place_Å": "-1.14 -1.14 -3.96", "from_the_nearest_atom_with_the_most_spin_Å": 3.61, "neighbours": "6 O at 2.05 to 2.09 Å", "spin_on_each_atom": {"HSE06": 0.0, "DD-PBE0": 0.0, "r²SCAN": -0.001, "PBEsol": -0.001}, "isotropic_a_MHz": {"HSE06": 16.3, "DD-PBE0": 16.3, "r²SCAN": 31.9, "PBEsol": 38.9}, "axial_b_MHz": {"HSE06": -0.46, "DD-PBE0": -0.46, "r²SCAN": -0.41, "PBEsol": -0.29}, "principal_values_in_HSE06_MHz": [17.0, 16.5, 15.4], "axis_of_b_in_HSE06": "0.45 0.45 0.78"}, {"nucleus": "¹¹⁹Sn", "count": 1, "place_Å": "3.60 3.61 -0.83", "from_the_nearest_atom_with_the_most_spin_Å": 4.78, "neighbours": "6 O at 2.04 to 2.07 Å", "spin_on_each_atom": {"HSE06": 0.0, "DD-PBE0": 0.0, "r²SCAN": -0.001, "PBEsol": -0.001}, "isotropic_a_MHz": {"HSE06": 13.7, "DD-PBE0": 13.5, "r²SCAN": 19.8, "PBEsol": 27.9}, "axial_b_MHz": {"HSE06": 0.41, "DD-PBE0": 0.42, "r²SCAN": 0.46, "PBEsol": 0.41}, "principal_values_in_HSE06_MHz": [14.5, 13.3, 13.3], "axis_of_b_in_HSE06": "0.71 0.71 0.02"}, {"nucleus": "¹¹⁹Sn", "count": 1, "place_Å": "-1.13 -1.13 2.33", "from_the_nearest_atom_with_the_most_spin_Å": 3.77, "neighbours": "6 O at 2.02 to 2.10 Å", "spin_on_each_atom": {"HSE06": 0.0, "DD-PBE0": 0.0, "r²SCAN": -0.001, "PBEsol": -0.001}, "isotropic_a_MHz": {"HSE06": 11.5, "DD-PBE0": 11.6, "r²SCAN": 22.0, "PBEsol": 30.4}, "axial_b_MHz": {"HSE06": -0.42, "DD-PBE0": -0.42, "r²SCAN": -0.39, "PBEsol": -0.33}, "principal_values_in_HSE06_MHz": [12.1, 11.7, 10.6], "axis_of_b_in_HSE06": "-0.42 -0.42 0.80"}, {"nucleus": "¹¹⁹Sn", "count": 2, "place_Å": "-1.15 3.61 -4.02", "from_the_nearest_atom_with_the_most_spin_Å": 4.79, "neighbours": "6 O at 2.06 to 2.08 Å", "spin_on_each_atom": {"HSE06": 0.0, "DD-PBE0": 0.0, "r²SCAN": 0.0, "PBEsol": 0.0}, "isotropic_a_MHz": {"HSE06": 10.7, "DD-PBE0": 10.6, "r²SCAN": 18.2, "PBEsol": 19.4}, "axial_b_MHz": {"HSE06": -0.78, "DD-PBE0": -0.79, "r²SCAN": -0.68, "PBEsol": -0.4}, "principal_values_in_HSE06_MHz": [11.5, 11.5, 9.17], "axis_of_b_in_HSE06": "0.45 -0.56 0.69"}], "agreement_between_methods": {"about": "Each is against HSE06. The overlap is 1 − Σ|s − s′|/Σ(|s| + |s′|) over all atoms, and is 1 where their spins are the same. The counts and the mean are over the shells above that have a principal value of 5 MHz or more in HSE06, and the mean is of the changes' sizes, in the principal value whose axis lies nearest to that of HSE06's largest. DD-PBE0 has nearly HSE06's share of exact exchange in this host, so their agreement is little test.", "DD-PBE0": {"overlap_of_the_atoms'_spins": 1.0, "shells_with_the_same_sign_of_a": "8 of 8", "same_strongest_shell": true, "mean_change_in_the_largest_principal_value_percent": 1}, "r²SCAN": {"overlap_of_the_atoms'_spins": 0.88, "shells_with_the_same_sign_of_a": "8 of 8", "same_strongest_shell": true, "mean_change_in_the_largest_principal_value_percent": 39}, "PBEsol": {"overlap_of_the_atoms'_spins": 0.65, "shells_with_the_same_sign_of_a": "8 of 8", "same_strongest_shell": false, "mean_change_in_the_largest_principal_value_percent": 70}}, "host_crystal": {"space_group": "P4_2/mnm", "primitive_cell_Å": ["0.0000 0.0000 3.2007", "4.7596 0.0000 0.0000", "0.0000 4.7596 0.0000"], "supercell_matrix": [[-2, 2, -1], [2, -1, -2], [-2, -2, 1]], "nearest_image_Å": 12.4}, "run_times": ["a rough start in PBEsol or PBEsol+U, an HSE06 relaxation, and the couplings in HSE06 and then in the three other methods, in VASP (120 atoms): 5,270 s on 16 vCPUs (AMD EPYC)."]}